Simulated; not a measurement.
{"formula": "Ti4Co2Pt3", "space_group": "P-3m1", "property": "relaxed structure and formation energy", "method": {"name": "r²SCAN", "program": "dft", "known_error": "On magnetic metals in our tests, it missed measured formation enthalpies by 0.08 eV per atom and volumes by 2% on average. Its competing phases and elements may have used any of our builds. Put on one zero, their energies agreed within 0.13 meV per atom in nine of ten, but about one magnetic run in fifty ended in another state."}, "notes": ["A learned potential took the relaxation's first steps, and DFT finished it. No distortion of lower symmetry was looked for, except any that an order of spins or orbitals brings, so the crystal may be unstable against one.", "The values with spin–orbit coupling rest on a further run, with no atom moved and the spins started along c. All the others leave it out.", "The hull is built from a list of measured and predicted phases of these elements, in the same method. Most of those were relaxed by a learned potential and then loosely by DFT, which in a few left the potential's cell as it was.", "In our tests the cohesive energies of 22 transition metals missed by 0.4 eV per atom on average, and a compound carries its elements' errors in proportion.", "The states at the Fermi level are averaged over about 0.1 eV.", "A label such as Ti1 counts that element's sites, in the structure's order.", "The formation energy is relative to ω-Ti (lower in r²SCAN than its usual form), ferromagnetic fcc Co (lower in r²SCAN than its usual form) and fcc Pt.", "Our list of phases has no other structure of this formula, so none was compared.", "r²SCAN puts the magnetic metals Cr, Fe and Co too low in energy beside many of their compounds, so one that has been made can seem unstable, most of all where that element is among its competing phases. In our tests, the formation energies of CoSb, Co₂P, Zr₂Co, HfCo₂, FeGe, FeSi and Cr₃Si lay about 0.1 to 0.2 eV per atom above measured ones, but those of Pt's alloys with Cr or Fe (CrPt₃, FePt, FePt₃ and Fe₃Pt) lay about as far below.", "r²SCAN can give a metal moments that are too large, or that the real one lacks, and can choose the wrong order."], "caution": "Some of these results are doubtful; see the notes after them.", "structure": {"cell": {"a": 4.358, "c": 8.125}, "sites": [["Ti", "2c", 0, 0, 0.3373], ["Ti", "2d", "1/3", "2/3", 0.1101], ["Co", "2d", "1/3", "2/3", 0.7842], ["Pt", "1a", 0, 0, 0], ["Pt", "2d", "1/3", "2/3", 0.4147]], "relaxed_in": "r²SCAN", "before_relaxation": {"source": "a calculated one from the Alexandria database", "space_group": "C2/m", "cell": {"a": 8.54, "b": 3.81, "c": 8.283, "beta": 101.9}, "sites": [["Ti", "4i", 0.0295, 0, 0.3339], ["Ti", "4i", 0.3289, 0, 0.1168], ["Co", "4i", 0.3274, 0, 0.7912], ["Pt", "2a", 0, 0, 0], ["Pt", "4i", 0.3387, 0, 0.4317]]}}, "values": {"formation_energy_eV_per_atom": -0.686, "energy_above_hull_meV_per_atom": 75, "cohesive_energy_eV_per_atom": 5.71, "band_gap_eV": 0.0, "states_at_fermi_level_per_eV_per_atom": 0.5, "unenhanced_sommerfeld_coefficient_mJ_per_K2_per_mol_of_atoms": 1.18, "density_g_per_cm3": 11.12, "volume_Å3_per_atom": 14.85, "magnetic_order": "ferromagnetic", "kind_of_order_is_decided_in_this_method": true, "net_moment_μB_per_formula_unit": 3.72, "formation_energy_with_spin_orbit_eV_per_atom": -0.684, "band_gap_with_spin_orbit_eV": 0.0, "states_at_fermi_level_with_spin_orbit_per_eV_per_atom": 0.54, "dimensions_of_bonding": 3, "is_polar": false, "nearest_neighbours_Å": {"Ti–Pt": 2.48, "Ti–Co": 2.65}, "neighbours": {"Ti1": "7 Pt (3 at 2.59, 1 at 2.74 and 3 at 3.22 Å), 4 Ti (1 at 2.64 and 3 at 3.12 Å) and 3 Co at 2.70 Å", "Ti2": "4 Pt (1 at 2.48 and 3 at 2.67 Å), 4 Co (1 at 2.65 and 3 at 2.66 Å) and 6 Ti (3 at 3.09 and 3 at 3.12 Å)", "Co": "7 Ti (1 at 2.65, 3 at 2.66 and 3 at 2.70 Å) and 7 Pt (3 at 2.99, 1 at 3.00 and 3 at 3.07 Å)", "Pt1": "8 Ti (6 at 2.67 and 2 at 2.74 Å) and 6 Co at 3.07 Å", "Pt2": "7 Ti (1 at 2.48, 3 at 2.59 and 3 at 3.22 Å), 3 Pt at 2.87 Å and 4 Co (3 at 2.99 and 1 at 3.00 Å)"}, "lowest_mixture_of_other_formulas": [{"formula": "TiPt", "space_group": "P2_1/m", "share_of_atoms": 0.667, "formation_energy_eV_per_atom": -1.005, "structure_is_by_analogy": true}, {"formula": "TiCo", "space_group": "Pm-3m", "share_of_atoms": 0.222, "formation_energy_eV_per_atom": -0.408, "structure_is_from": "the Materials Project"}, {"formula": "Co", "share_of_atoms": 0.111}], "energy_above_that_mixture_meV_per_atom": 75}, "notes_on_the_results": {"notes": ["The crystal's relaxation moved far from the starting structure.", "The crystal's relaxation began in space group C2/m with 9 atoms in the primitive cell, and ended within 0.03 Å of the higher symmetry of space group P-3m1."]}, "run_times": {"relaxation_and_ground_state": ["The learned potential PET-OMat, first guess at the structure, which DFT may not use (9 atoms): 12 s on 4 vCPUs (Intel Xeon).", "r²SCAN single point (9 atoms, 72 k-points, spin-polarised): 40 s on 4 vCPUs (AMD EPYC).", "r²SCAN single point (9 atoms, 320 k-points, spin-polarised, light settings): 27 s on 16 vCPUs (AMD EPYC).", "r²SCAN relaxation, 5 runs (spin-polarised): from 24 s (18 atoms, 150 k-points, 2 steps) to 86 s (18 atoms, 150 k-points, 13 steps) on 16 vCPUs (AMD EPYC), summing to 4.0 min.", "r²SCAN single point (9 atoms, 384 k-points, light settings): 22 s on 4 vCPUs (AMD EPYC).", "r²SCAN single point, 44 runs (spin-polarised): from 9 s (9 atoms, 320 k-points, light settings) to 55 s (18 atoms, 384 k-points) on 16 vCPUs (AMD EPYC), summing to 20 min.", "r²SCAN single point with band energies (9 atoms, 720 k-points, bands at 458 k-points, spin-polarised): 47 s on 16 vCPUs (AMD EPYC).", "r²SCAN single point with density of states (9 atoms, 144 k-points, 1,152-point k-mesh for the density of states, spin-polarised): 18 s on 16 vCPUs (AMD EPYC).", "r²SCAN+SOC single point with density of states (9 atoms, 144 k-points, 1,152-point k-mesh for the density of states): 66 s on 16 vCPUs (AMD EPYC).", "Together these used 7.3 vCPU-hours."]}}